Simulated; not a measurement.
{"formula": "Mn0.75Rh0.25Sn2", "space_group": "I4/mcm", "property": "random alloy", "of": {"alloy": "Mn1-xRhxSn2", "x": 0.25}, "method": {"name": "r²SCAN on a special quasirandom cell of 48 atoms, at 0 K and without the entropy of mixing", "program": "The DFT code, and icet 4.0 for the arrangement", "known_error": "We have no test on such alloys, and in our tests on eight alloys of two metals, the mixing energy missed the measured or fitted one by 17 meV per atom on average, and by 48 in Cu–Au."}, "notes": ["In our tests on metals, r²SCAN made strong magnets' moments 14% too large on average, and gave moments to many that have no magnetic order, which can also shift a mixing energy.", "The cell holds only 4 Rh atoms, so it is a rough stand-in for a random alloy.", "The distances are means over each shared site's 10 nearest atoms.", "The formation energy is relative to antiferromagnetic δ-Mn (lower in r²SCAN than its usual form), fcc Rh and grey Sn.", "r²SCAN puts grey tin, the reference for Sn, about 0.1 eV per atom too far below white tin, the metal (against the real difference in Mehl et al., arXiv:2010.07168). So a metal's formation energy can be about 0.1 eV too high for each Sn atom, as our fit to measured intermetallics also finds, with a wide scatter. That changes its energy above the hull only where elemental Sn is a competing phase."], "values": {"mixing_energy_meV_per_atom": 5.7, "interaction_parameter_eV_per_shared_site": 0.092, "formation_energy_eV_per_atom": -0.072, "net_spin_moment_μB_per_atom": null, "mean_sizes_of_spin_moments_in_atomic_spheres_μB": {"Mn": 3.6, "Rh": 0.13}, "density_g_per_cm3": 8.13, "volume_Å3_per_atom": 20.73, "volume_above_vegards_law_percent": 0.0, "mean_nearest_neighbour_distances_Å": {"Mn–Mn": 2.76, "Mn–Rh": 2.78, "Mn–Sn": 2.88, "Rh–Rh": 2.97, "Rh–Sn": 2.83}}, "structure": {"cell": {"a": 6.686, "c": 5.566}, "sites": [[{"Mn": 0.75, "Rh": 0.25}, "4a", 0, 0, 0.25], ["Sn", "8h", 0.1628, 0.6628, 0]], "relaxed_in": "r²SCAN", "starting_structure": "one between the relaxed MnSn2 and RhSn2, both begun in the structure of MnSn2, which is a measured one from the Crystallography Open Database"}, "ground_state": {"method": "r²SCAN", "program": "dft", "energy_above_hull_meV_per_atom": 56}, "notes_on_the_results": {"notes": ["Among measured and predicted phases the hull is of Mn3Sn2 (Pnma), Sn and RhSn2 (Fm-3m), and lies 50 meV per atom below the end members in this structure, from which the mixing energy is taken.", "The mixing energy takes the end members on the cell's own k-points, and would be 5.0 meV per atom with them on their usual meshes. In our tests on small cells of metals, the k-points left errors of up to 4 meV per atom in the mixing energy.", "The cell's spins were started in the antiferromagnetic order that was found for MnSn2. No other start was tried, so a lower state may exist, and a real alloy's spins may be disordered. The mixing energy is taken from each end member's own lowest state, which for RhSn2 has no moments.", "The cell's net moment of 0.13 μB per atom doesn't count as a value, since it depends on how this one arrangement shares the atoms between the two directions of spin.", "The structure is the supercell's average, in MnSn2's symmetry, and the atoms lie up to 0.11 Å from its sites. A learned potential took the relaxation's first steps, and DFT finished it."]}, "run_times": {"this_property": ["r²SCAN single point, 11 runs (spin-polarised): from 10 s (6 atoms, 7×7×7 k-mesh, light settings) to 30 s (12 atoms, 160 k-points, light settings) on 4 vCPUs (Intel Xeon), summing to 3.6 min.", "r²SCAN single point, 6 runs (spin-polarised): from 7 s (12 atoms, 180 k-points, light settings) to 18 s (12 atoms, 384 k-points) on 16 vCPUs, summing to 65 s.", "r²SCAN relaxation, 7 runs (spin-polarised): from 7 s (6 atoms, 7×7×7 k-mesh, 7 steps) to 25 s (24 atoms, 192 k-points, 5 steps) on 16 vCPUs (AMD EPYC), summing to 85 s.", "r²SCAN single point with band energies (24 atoms, 192 k-points, bands at 66 k-points, spin-polarised): 33 s on 16 vCPUs (AMD EPYC).", "r²SCAN single point with density of states (24 atoms, 75 k-points, 600-point k-mesh for the density of states, spin-polarised): 40 s on 16 vCPUs (Intel Xeon).", "r²SCAN+SOC single point with density of states (24 atoms, 75 k-points, 600-point k-mesh for the density of states): 13 min on 16 vCPUs (AMD EPYC).", "The learned potential PET-MAD, first guess at the structure, which DFT may not use (6 atoms): 11 s on 4 vCPUs (Intel Xeon).", "r²SCAN single point, 9 runs: from 6 s (6 atoms, 360 k-points, light settings) to 15 s (12 atoms, 180 k-points, spin-polarised, light settings) on 4 vCPUs (AMD EPYC), summing to 92 s.", "r²SCAN single point, 5 runs: from 7 s (12 atoms, 180 k-points, spin-polarised, light settings) to 5.9 min (48 atoms, 120 k-points, spin-polarised) on 16 vCPUs (AMD EPYC), summing to 7.8 min.", "r²SCAN relaxation (6 atoms, 7×7×7 k-mesh, 4 steps): 10 s on 4 vCPUs (AMD EPYC).", "r²SCAN relaxation, 2 runs: 5 s (6 atoms, 9×9×9 k-mesh, 4 steps) and 8.3 min (48 atoms, 48 k-points, spin-polarised, 6 steps) on 16 vCPUs (AMD EPYC).", "r²SCAN single point with band energies (6 atoms, 360 k-points, bands at 163 k-points): 14 s on 4 vCPUs (AMD EPYC).", "The learned potential PET-OMat, relaxations of the shaken end members, with the choice of their supercell (48 atoms): 22 s on 4 vCPUs (AMD EPYC).", "icet and the learned potential PET-OMat, search for a special quasirandom structure, and its relaxation to start DFT from (48 atoms): 27 s on 4 vCPUs (AMD EPYC).", "Together these used 9.2 vCPU-hours.", "Of these, the runs added for a random alloy's supercell (methods run: r²SCAN, a learned potential) used 5.6 vCPU-hours.", "A calculation may also rest on runs that weren't added for it.", "Its runs, timed or not, include those on its pure end members."]}}